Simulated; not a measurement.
{"formula": "Pb3Bi(PO4)3", "space_group": "Cc", "property": "the gap, split-off energies, and Rashba and valley splittings of an insulator", "method": {"name": "a study of the band edges with spin–orbit coupling, starting from the crystal as relaxed in r²SCAN", "program": "dft", "settings": {"functional": "r2SCAN"}, "run_in": "r²SCAN with spin–orbit coupling", "as_run": ["The DFT code calculated the crystal again in r²SCAN with spin–orbit coupling, self-consistently and with no atom moved."], "in_general": "The DFT code finds the band edges self-consistently with spin–orbit coupling, on the ground state's structure. A Rashba or other linear coefficient is half the slope at which the spins' branches part, from where time reversal joins them. In r²SCAN, split-off energies lie typically 5% under the measurements in Carrier and Wei (arXiv:cond-mat/0403409). One giant Rashba splitting matches Sakano's photoemission (arXiv:1205.3005). The gaps are too narrow. The DFT code gives the levels and spins. Our own scripts take their differences and slopes, and take the crystal field out of a split-off energy by Hopfield's model.", "caveats": ["The real crystal is cubic, with Pb and Bi mixed on one site. This is an ordered model of it."]}, "notes": ["The DFT code calculated the crystal again in r²SCAN with spin–orbit coupling, self-consistently and with no atom moved."], "structure": {"cell": {"a": 10.427, "b": 14.722, "c": 9.016, "beta": 125.27}, "sites": [["Pb", "4a", 0, 0.0046, 0], ["Pb", "4a", 0.0809, 0.4289, 0.8598], ["Pb", "4a", 0.108, 0.2524, 0.2051], ["Bi", "4a", 0.3319, 0.168, 0.8545], ["P", "4a", 0.2502, 0.3702, 0.6072], ["P", "4a", 0.3135, 0.0618, 0.4823], ["P", "4a", 0.4455, 0.31, 0.2252], ["O", "4a", 0.0451, 0.1255, 0.6933], ["O", "4a", 0.079, 0.3448, 0.4468], ["O", "4a", 0.1569, 0.0768, 0.2985], ["O", "4a", 0.2546, 0.4041, 0.7708], ["O", "4a", 0.2697, 0.3339, 0.0995], ["O", "4a", 0.2885, 0.073, 0.6358], ["O", "4a", 0.305, 0.4453, 0.5376], ["O", "4a", 0.3518, 0.2837, 0.6595], ["O", "4a", 0.3727, 0.0374, -0.0003], ["O", "4a", 0.44, 0.127, 0.5103], ["O", "4a", 0.4686, 0.2116, 0.1837], ["O", "4a", 0.501, 0.3197, 0.4239]], "relaxed_in": "r²SCAN", "starting_structure": "a calculated one from the Materials Project"}, "values": {"band_gap_with_spin–orbit_coupling_in_r²SCAN_in_eV": 3.41, "split-off_energy_of_the_valence_edge_in_r²SCAN_in_eV": null, "spin_splitting_at_the_valence_edge_in_r²SCAN_in_meV": 0, "linear_coefficient_of_the_valence_edge's_spin_splitting_in_r²SCAN_in_eV_Å": null, "share_of_Rashba's_pattern_in_the_valence_edge's_spins_in_r²SCAN_in_%": null, "share_of_the_valence_edge's_spins_on_one_axis_in_r²SCAN_in_%": null, "overall_share_of_the_valence_edge's_spins_on_one_axis_in_r²SCAN_in_%": null, "split-off_energy_of_the_conduction_edge_in_r²SCAN_in_eV": null, "spin_splitting_at_the_conduction_edge_in_r²SCAN_in_meV": 71, "linear_coefficient_of_the_conduction_edge's_spin_splitting_in_r²SCAN_in_eV_Å": null, "share_of_Rashba's_pattern_in_the_conduction_edge's_spins_in_r²SCAN_in_%": null, "share_of_the_conduction_edge's_spins_on_one_axis_in_r²SCAN_in_%": null, "overall_share_of_the_conduction_edge's_spins_on_one_axis_in_r²SCAN_in_%": null, "valley_splitting_of_the_valence_edge_in_r²SCAN_in_meV": 0}, "notes_on_the_results": {"notes": ["Band gap with the coupling: 3.41 eV, indirect, from the zone-boundary point k = (1, 0, −0.5) to a point near k = (0.05, 0.99, −0.27), against 4.29 eV without it. At the valence edge's k-point the direct gap is only 97 meV wider. Here k is in the reciprocal axes of the conventional cell.", "Without the coupling, neither edge is a threefold level that lies clear of the other bands, so no split-off energy is given.", "Spins at the valence edge: the band's two branches lie within 1 meV of each other. At the zone-boundary point k = (1, 0, −0.5) the level is fourfold, or nearly, so no one linear coefficient describes it. In the directions that were tried, a step of 0.004 Å⁻¹ parts the two levels nearest the gap as an α of up to 0.05 eV Å would, which doesn't count.", "Spins at the conduction edge: the band's two branches lie 71 meV apart, with their spins along [0 1 0]. The edge is a valley away from the k-points at which time reversal makes them meet, so it has no linear coefficient. Of such points the band comes nearest to the edge at the zone-boundary point k = (0, 1, 0), 36 meV higher, near which its branches part by 2αk, with α of 0.42 eV Å along [0 1 0], 0.21 roughly along [1 0 3], and next to nothing at right angles to both."]}, "run_times": {"this_calculation": ["r²SCAN+SOC single point with band energies (38 atoms, 3×3×3 k-mesh, with a search for the band edges over many further k-points): 4.4 min on 16 vCPUs (Intel Xeon)."]}}